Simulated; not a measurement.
{"material": "amorphous SiO₂/largely crystalline HfO₂ with an oxide layer of 50% Be and 50% P", "family": "dipole layers between amorphous silica and largely crystalline hafnia", "design": {"dopant": "Be", "codopant": "P", "share": 50}, "added_cations_1e14_per_cm2": {"Be": 3.63, "P": 3.63}, "method": "Learned potentials made this structure. NEP89 quenched the two films, and PET-MAD relaxed them, and then, with every mass set to 25 u, melted the middle of the stack at 5000 K, held it at 3200 K for 4.5 ps, cooled it to 1400 K in 9 ps and then to 100 K, and relaxed it. r²SCAN at 500 eV (PAW, Γ point, dipole correction) then relaxed it for up to 12 steps, towards 0.12 eV/Å. Atoms tagged 0 stayed where the potentials put them, and those tagged 2 moved as one body. The undoped stacks' and crystalline oxides' values were calculated beforehand in the DFT code, with the same PAW files. A threshold shift is the vacuum step of a blank, which is the same stack with a layer of HfO₂, less this stack's. In trials with P alone, no chain of bonds joined the silica to the hafnia in 3 of 16 cells. The shift of such a cell is that of two separate faces with the oxide between them, and not of a bonded gate stack.", "check_against_measurements": "This method missed its check: for six elements, differences between mean shifts were 0.32 V off, where 0.25 was allowed and predicting no change gives 0.44. That supports a large change's direction, and not its size. The other quantities are unchecked. No measured shift was compared for Be. No measured shift was compared for P.", "limits": "There is no silicon channel, gate metal or fixed charge, and the layer was put at the interface by hand. The potentials have no explicit long-range electrostatics. PET-MAD's energies favour large dipoles more than r²SCAN's do, so it probably exaggerates differences between layers. The slab's free faces can set its gap. The melt's height is fixed by an assumed volume for each oxide, which the added thickness mostly repeats.", "note": "This is one small glass. Its step scatters from glass to glass by 0.6 to 1.2 V, depending on the layer, so only the mean of many is a prediction. A state's shares are as the DFT code divides it among the atoms, and another division would give other shares.", "zero_of_the_shifts": "The blank only adds HfO₂ to HfO₂, which should shift nothing, yet its vacuum step lies 0.26 ± 0.05 V from that of the stack with no layer, for an unknown cause. So the zero of these shifts is unsure by about that much, and those from the blank were mostly more negative than the measured ones. This layer's mean shift is negative from the blank and positive from the stack with no layer, so the calculation doesn't show which way it moves a threshold.", "threshold_shift_of_all_cells_V": {"mean": -0.254, "standard_error": 0.106, "cells": 126, "mean_from_the_stack_with_no_layer": 0.026}, "r2SCAN": {"vacuum_step_hafnia_less_silica_eV": -1.429, "slab_gap_eV": 4.362, "highest_filled_state_shares": {"O": 0.94, "Si": 0.02, "Hf": 0.01, "P": 0.0, "Be": 0.02}, "lowest_empty_state_shares": {"O": 0.39, "Si": 0.0, "Hf": 0.6, "P": 0.0, "Be": 0.0}, "threshold_shift_V": 0.002, "largest_force_left_eV_per_angstrom": 0.105, "dopants": {"Be": {"effective_coordination_number": 3.21, "oxygen_bond_angstrom": 1.591, "share_of_its_oxygens_on_Si": 0.42, "share_of_its_oxygens_on_Hf": 0.42}, "P": {"effective_coordination_number": 3.83, "oxygen_bond_angstrom": 1.537, "share_of_its_oxygens_on_Si": 0.12, "share_of_its_oxygens_on_Hf": 0.62}}, "Si_O_Si_bridges": 44, "oxygens_on_one_Si": 8, "O_O_bonds": 0}, "structure_from_the_learned_potentials": {"cell_angstrom": [10.5, 10.5, 29.0], "elements": "O Si Si Si O O O Si O O O Si Si O Si O Si Si Si O Si O O Si O O O Si Si O O O O O Si O O Si O O Si O O O O Si O O Si O O O O Si O Si O O O Si Si O O Si O O O O O O O O O O O O O O O Hf O O O Hf O O O Hf O O Hf O Hf O O O O Hf O O O Hf O O Hf O O Hf Hf Hf O O O Hf O Hf O O O O O Hf Hf Hf Hf O O O Hf Hf O O Hf O O O Hf Hf Hf O Hf O O O P Be O O O O P O Be O O O O O O P P Be Be O O O", "tags": "0011110000011011100100011010011000111010011111001101010011111000110111101221211111121212122121112112222112212112212122121212211112221222112122211111111111111111111111", "positions_angstrom": [[3.377, 3.662, 5.872], [4.443, 4.417, 6.856], [7.086, 6.456, 9.109], [9.934, 3.606, 14.287], [7.965, 6.86, 12.744], [2.024, 7.471, 12.212], [4.053, 10.207, 8.321], [3.452, 9.07, 7.318], [10.32, 10.194, 5.686], [0.429, 7.787, 6.969], [9.6, 4.135, 7.184], [2.71, 0.013, 11.69], [4.743, 0.361, 9.608], [0.727, 4.237, 5.228], [5.058, 6.027, 14.259], [4.121, 1.818, 9.608], [0.901, 8.2, 11.265], [1.226, 7.245, 8.317], [0.24, 4.218, 8.302], [1.238, 4.124, 19.916], [5.361, 7.169, 6.8], [0.87, 9.965, 8.141], [9.397, 2.346, 5.195], [8.395, 7.797, 11.524], [0.816, 1.394, 9.854], [4.699, 8.564, 6.414], [8.055, 1.279, 11.526], [9.644, 3.925, 5.597], [10.428, 0.563, 8.816], [1.412, 9.73, 11.204], [9.058, 10.48, 9.5], [4.219, 6.012, 6.733], [7.773, 5.666, 7.828], [6.551, 6.678, 5.808], [0.757, 2.829, 10.591], [4.784, 3.803, 11.025], [10.222, 3.746, 9.714], [0.819, 9.331, 6.64], [0.853, 2.718, 14.42], [2.749, 7.837, 8.156], [1.814, 3.294, 6.075], [8.238, 7.221, 9.975], [10.25, 2.748, 11.894], [2.253, 1.484, 12.117], [5.645, 5.172, 12.991], [2.916, 7.966, 13.464], [6.019, 4.172, 6.463], [0.948, 5.666, 8.414], [7.766, 0.059, 10.512], [6.361, 0.287, 9.694], [9.992, 1.498, 7.562], [9.95, 8.14, 11.902], [1.41, 1.772, 5.665], [3.779, 3.354, 9.848], [2.364, 9.515, 6.19], [7.235, 5.285, 6.318], [3.148, 9.668, 13.157], [2.231, 3.544, 10.42], [0.749, 7.692, 9.776], [8.579, 2.644, 12.174], [6.096, 4.612, 11.54], [4.112, 3.984, 8.381], [5.928, 7.349, 8.328], [10.37, 1.303, 5.981], [6.344, 5.597, 10.267], [9.818, 5.005, 13.539], [1.483, 3.366, 7.673], [7.616, 9.227, 11.41], [4.05, 10.163, 10.902], [7.502, 3.772, 11.722], [4.378, 7.362, 13.52], [8.346, 4.826, 5.202], [9.787, 4.005, 15.916], [3.417, 5.331, 21.988], [10.416, 0.08, 21.984], [8.702, 1.409, 20.11], [6.916, 7.859, 21.797], [5.134, 6.806, 20.163], [0.671, 1.895, 17.939], [2.699, 5.85, 16.672], [3.565, 9.388, 18.711], [0.736, 9.537, 19.535], [1.635, 1.556, 20.23], [10.417, 3.857, 23.373], [1.652, 7.537, 17.785], [8.665, 2.564, 23.745], [8.531, 3.871, 19.263], [1.666, 1.194, 22.267], [1.66, 10.382, 16.782], [5.166, 7.816, 23.753], [3.417, 3.856, 23.37], [8.722, 2.631, 13.81], [5.168, 1.193, 22.267], [1.976, 4.03, 16.806], [1.576, 6.842, 20.219], [5.904, 1.221, 19.978], [3.415, 2.605, 21.784], [10.377, 2.783, 19.631], [3.582, 2.027, 18.537], [1.67, 5.004, 23.804], [3.416, 0.078, 21.981], [8.666, 6.449, 22.284], [1.666, 2.563, 23.738], [5.84, 2.998, 17.796], [3.329, 7.339, 19.352], [8.667, 10.26, 23.801], [10.417, 5.333, 21.992], [7.467, 0.012, 19.348], [10.415, 9.113, 23.38], [0.89, 8.625, 16.287], [8.718, 6.247, 15.567], [5.166, 2.562, 23.739], [10.409, 2.609, 21.786], [6.989, 7.374, 19.633], [5.167, 5.003, 23.803], [10.383, 7.793, 19.584], [10.407, 7.86, 21.798], [8.664, 7.817, 23.759], [7.286, 8.463, 16.412], [6.915, 2.607, 21.785], [4.186, 7.305, 17.315], [8.666, 1.197, 22.27], [6.666, 3.087, 19.754], [5.169, 6.445, 22.281], [6.918, 3.856, 23.372], [8.483, 8.916, 19.916], [6.189, 8.984, 18.788], [3.277, 5.363, 18.643], [2.007, 0.226, 18.786], [3.416, 9.112, 23.376], [6.918, 5.332, 21.989], [1.668, 10.259, 23.798], [1.812, 2.225, 16.291], [5.165, 10.259, 23.799], [1.664, 7.817, 23.751], [8.668, 5.005, 23.805], [4.994, 9.076, 17.18], [3.163, 3.668, 19.827], [6.917, 9.111, 23.379], [5.1, 4.059, 20.236], [1.667, 6.446, 22.281], [6.917, 0.079, 21.984], [3.414, 7.857, 21.796], [8.783, 6.402, 20.095], [9.892, 5.524, 16.308], [8.756, 6.088, 13.776], [2.538, 1.001, 14.587], [6.176, 6.381, 15.316], [9.598, 8.298, 17.559], [3.94, 2.259, 16.187], [4.762, 1.992, 17.438], [2.104, 8.013, 14.843], [7.238, 6.664, 16.365], [0.682, 6.192, 15.824], [9.554, 9.422, 15.506], [5.397, 0.614, 17.384], [8.284, 10.488, 17.467], [9.848, 5.596, 17.82], [3.773, 5.41, 15.069], [3.884, 0.233, 14.292], [8.614, 9.199, 16.7], [8.562, 5.382, 18.742], [1.778, 1.839, 13.494], [7.322, 6.226, 17.994], [4.922, 0.975, 13.597], [4.201, 9.76, 15.404]]}, "structure_after_r2SCAN": {"cell_angstrom": [10.5, 10.5, 29.0], "elements": "O Si Si Si O O O Si O O O Si Si O Si O Si Si Si O Si O O Si O O O Si Si O O O O O Si O O Si O O Si O O O O Si O O Si O O O O Si O Si O O O Si Si O O Si O O O O O O O O O O O O O O O Hf O O O Hf O O O Hf O O Hf O Hf O O O O Hf O O O Hf O O Hf O O Hf Hf Hf O O O Hf O Hf O O O O O Hf Hf Hf Hf O O O Hf Hf O O Hf O O O Hf Hf Hf O Hf O O O P Be O O O O P O Be O O O O O O P P Be Be O O O", "tags": "0011110000011011100100011010011000111010011111001101010011111000110111101221211111121212122121112112222112212112212122121212211112221222112122211111111111111111111111", "positions_angstrom": [[3.377, 3.662, 5.872], [4.443, 4.417, 6.856], [7.089, 6.456, 9.101], [9.968, 3.653, 14.253], [7.936, 6.849, 12.727], [2.06, 7.495, 12.242], [4.053, 10.207, 8.321], [3.452, 9.07, 7.318], [10.32, 10.194, 5.686], [0.429, 7.787, 6.969], [9.6, 4.135, 7.184], [2.667, 0.024, 11.677], [4.735, 0.349, 9.617], [0.727, 4.237, 5.228], [5.125, 6.1, 14.21], [4.137, 1.815, 9.624], [0.913, 8.182, 11.287], [1.226, 7.245, 8.317], [0.24, 4.218, 8.302], [1.316, 4.248, 19.856], [5.361, 7.169, 6.8], [0.87, 9.965, 8.141], [9.397, 2.346, 5.195], [8.401, 7.78, 11.518], [0.823, 1.391, 9.847], [4.699, 8.564, 6.414], [8.074, 1.261, 11.561], [9.644, 3.925, 5.597], [10.428, 0.563, 8.816], [1.355, 9.734, 11.251], [9.056, 10.489, 9.505], [4.219, 6.012, 6.733], [7.773, 5.666, 7.828], [6.551, 6.678, 5.808], [0.77, 2.822, 10.588], [4.788, 3.816, 11.022], [10.229, 3.733, 9.71], [0.819, 9.331, 6.64], [0.907, 2.802, 14.371], [2.749, 7.837, 8.156], [1.814, 3.294, 6.075], [8.238, 7.227, 9.963], [10.257, 2.751, 11.885], [2.225, 1.505, 12.083], [5.673, 5.192, 12.97], [2.993, 8.015, 13.454], [6.019, 4.172, 6.463], [0.948, 5.666, 8.414], [7.777, 0.057, 10.53], [6.351, 0.27, 9.739], [9.992, 1.498, 7.562], [9.962, 8.07, 11.917], [1.41, 1.772, 5.665], [3.788, 3.353, 9.848], [2.364, 9.515, 6.19], [7.235, 5.285, 6.318], [3.143, 9.722, 13.153], [2.239, 3.543, 10.411], [0.786, 7.686, 9.793], [8.597, 2.64, 12.177], [6.114, 4.606, 11.527], [4.112, 3.984, 8.381], [5.928, 7.349, 8.328], [10.37, 1.303, 5.981], [6.362, 5.584, 10.252], [9.824, 5.037, 13.487], [1.483, 3.366, 7.673], [7.651, 9.221, 11.42], [3.987, 10.141, 10.874], [7.506, 3.75, 11.713], [4.473, 7.446, 13.458], [8.346, 4.826, 5.202], [9.846, 4.08, 15.876], [3.496, 5.468, 21.926], [10.495, 0.217, 21.922], [8.78, 1.532, 20.034], [6.994, 7.995, 21.735], [5.209, 6.946, 20.106], [0.779, 2.014, 17.88], [2.758, 5.99, 16.601], [3.64, 9.496, 18.644], [0.805, 9.672, 19.452], [1.736, 1.686, 20.163], [10.496, 3.994, 23.311], [1.712, 7.646, 17.715], [8.744, 2.7, 23.682], [8.618, 4.007, 19.236], [1.745, 1.33, 22.205], [1.738, 10.473, 16.718], [5.244, 7.952, 23.691], [3.496, 3.992, 23.308], [8.754, 2.657, 13.818], [5.247, 1.329, 22.205], [2.066, 4.152, 16.731], [1.653, 6.984, 20.161], [5.978, 1.354, 19.919], [3.494, 2.741, 21.722], [10.459, 2.911, 19.572], [3.663, 2.154, 18.442], [1.749, 5.14, 23.742], [3.495, 0.214, 21.919], [8.745, 6.586, 22.222], [1.744, 2.7, 23.676], [5.95, 3.104, 17.728], [3.41, 7.456, 19.285], [8.746, 10.397, 23.739], [10.496, 5.47, 21.93], [7.54, 0.135, 19.279], [10.494, 9.249, 23.318], [0.956, 8.727, 16.233], [8.755, 6.304, 15.517], [5.245, 2.699, 23.677], [10.488, 2.745, 21.724], [7.061, 7.502, 19.57], [5.246, 5.139, 23.741], [10.46, 7.927, 19.533], [10.486, 7.996, 21.736], [8.743, 7.954, 23.697], [7.354, 8.542, 16.355], [6.994, 2.743, 21.723], [4.263, 7.423, 17.249], [8.745, 1.333, 22.208], [6.744, 3.219, 19.688], [5.248, 6.581, 22.219], [6.997, 3.992, 23.31], [8.551, 9.047, 19.86], [6.261, 9.104, 18.734], [3.341, 5.493, 18.585], [2.09, 0.348, 18.715], [3.495, 9.248, 23.314], [6.997, 5.468, 21.927], [1.746, 10.395, 23.736], [1.918, 2.352, 16.238], [5.244, 10.395, 23.737], [1.743, 7.953, 23.689], [8.747, 5.141, 23.743], [5.072, 9.187, 17.116], [3.239, 3.781, 19.755], [6.996, 9.247, 23.317], [5.175, 4.182, 20.17], [1.746, 6.582, 22.219], [6.996, 0.215, 21.922], [3.493, 7.993, 21.734], [8.867, 6.53, 20.034], [9.947, 5.605, 16.25], [8.756, 6.108, 13.761], [2.644, 1.121, 14.539], [6.236, 6.446, 15.275], [9.664, 8.392, 17.506], [4.064, 2.39, 16.101], [4.862, 2.111, 17.362], [2.256, 8.048, 14.881], [7.293, 6.742, 16.323], [0.721, 6.28, 15.749], [9.612, 9.492, 15.437], [5.479, 0.723, 17.332], [8.354, 10.577, 17.394], [9.919, 5.687, 17.759], [3.821, 5.515, 15.002], [3.961, 0.322, 14.209], [8.678, 9.28, 16.638], [8.649, 5.509, 18.701], [1.827, 1.914, 13.463], [7.394, 6.324, 17.951], [4.968, 1.017, 13.429], [4.314, 9.882, 15.334]]}, "run_times": ["melt and quench of 2 cells with the learned potential PET-MAD, 64 runs (166 atoms): 2,256 to 5,092 s each on 4 vCPUs (AMD EPYC, Intel Xeon).", "r²SCAN relaxation, 126 runs (166 atoms): 120 to 810 s each on 16 vCPUs (AMD EPYC, Intel Xeon).", "HSE06 single point, 4 runs (166 atoms): 592 to 668 s each on 16 vCPUs (AMD EPYC, Intel Xeon)."]}